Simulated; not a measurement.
{"fragment": "Nb(CO)", "formula": "NbCO", "face": "NbSi₂(10-12)", "about": "Part of a network of reactions for the thermal atomic layer deposition of NbSi2 on itself. The slab was cut from the crystal at rev-vdW-DF2's lattice (a = 4.810, c = 6.607 Å), and is 7.6 Å thick, with its lowest 52% of atoms held and Si outermost. In rev-vdW-DF2 it had the lowest surface energy, by only 1 to 3%, of 24 endings of 6 low-index faces that aren't polar, each in its smallest cell, at chemical potentials midway between those of the film's equilibria with its two neighbouring solids. In rev-vdW-DF2's tests of this slab with Cl, CO and an adatom, a finer k-mesh than the energies' moved an energy of adsorption by up to 0.006 eV (0.5%), a wider cell (where the site was the same) by 0.01 eV (1.0%), and more held layers by 0.03 eV (2.5%), where the percentages are of those energies' mean size.", "method": "Plane-wave PAW DFT. rev-vdW-DF2 made the structures and vibrations, from starts that learned potentials proposed, and r²SCAN+rVV10, optB88-vdW and RPBE are single points on those structures. optB88-vdW is close kin to rev-vdW-DF2, so their agreement shows little, and RPBE has no dispersion, so it binds large fragments too weakly. A star marks what is adsorbed. Each fragment is alone in its cell on a clean face, where a film that grows is crowded and rough. Energies are electronic, with no zero-point energy unless they say so. The slab is Nb27Si60, with its lowest 45 atoms held, in a cell of 1.53 nm² by 25 Å, with a dipole correction. Its k-mesh is 2×2 shifted for structures and 3×3 shifted for energies, which are extrapolated from a Gaussian smearing of 0.2 eV. Each energy had a search for lower electronic states. rev-vdW-DF2's also tested for a magnet, and the other methods have spin only where it found one. Free molecules and solids were relaxed in rev-vdW-DF2 too, in cells and meshes of their own, and each method has one cutoff for them and the slab. Atoms count as bonded within 1.22 times the sum of their covalent radii plus 0.1 Å, and hollows of different stacking aren't told apart. Wavenumbers are with the slab held still, so by the reduced mass the stretch of a bond to one of its atoms is too low, by up to about half where that atom is much the lighter.", "search": "The learned potential PET-MAD relaxed 112 starts, which were made by docking it at random sites. It then tried 64 changes to the lowest. Another learned potential relaxed 144 more starts. DFT relaxed 5 of the proposed structures.", "known_errors": ["Against 9 binding energies of H, O and small molecules on Ru, Rh and Ir, derived from measurements, the mean absolute error was 0.33 eV (29% of the mean size) in rev-vdW-DF2, 0.49 (43%) in r²SCAN+rVV10, 0.33 (29%) in optB88-vdW and 0.29 (25%) in RPBE. In rev-vdW-DF2, all of them were too strong. RPBE's error is mostly that of NH₃ and two alkanes, which it binds too weakly or not at all. In rev-vdW-DF2, 7 differences between them of over 0.2 eV (0.61 on average) were 25% off, and 100% had the right sign. So rev-vdW-DF2 missed our pass mark (0.2 eV and 25%, with differences under 50% off and 85% right in sign). Trends between faces are barely tested. No measured case had a halogen, a precursor or a large ligand, or was on Mo or a compound.", "In all 26 whole reactions that were checked against tabulated enthalpies (of metal halides, carbonyls and RuO₄), all four methods put the way from the gaseous precursor to the film too far uphill, by a mean 1.6 to 1.9 eV a molecule (47% to 57% of the mean size). Their spread doesn't show this error, and how it's shared among the steps is unknown.", "A random 75 early fragments were searched again, about three times as hard and from another seed. In rev-vdW-DF2 that found a state over 0.1 eV lower (3% of a mean formation energy) in 6 of them, by at most 0.8 eV. The larger ones among them had had about 50 to 65 starts on PET-MAD, where later ones have 112."], "formation_energy_eV": {"reaction": "Nb(solid) + CH4(g) + H2O(g) → Nb(CO)* + 3 H2(g)", "rev-vdW-DF2": 1.13, "r²SCAN+rVV10": 1.24, "optB88-vdW": 1.08, "RPBE": 1.61, "range": "0.53 eV, 42% of their mean size (0.16 eV without RPBE)", "signs": "agree"}, "in_rev-vdW-DF2": {"bonded": "Nb to 3 Nb and 3 Si; C to 2 Nb and 1 Si", "bonds_to_the_slab_Å": {"Nb1–Si(s)": [2.52, 2.61, 2.65], "Nb1–Nb(s)": [2.76, 3.04, 3.33], "C2–Si(s)": [1.83], "C2–Nb(s)": [2.26, 2.4]}, "own_bonds_Å": {"Nb1–C2": 2.15, "Nb1–O3": 1.97, "C2–O3": 1.38}, "bader_charge_e": -0.75, "bader_charges_e": {"Nb1": 1.11, "C2": -0.88, "O3": -0.98}, "work_function_eV": {"clean": 4.98, "with_it": 4.93}, "d_band_centre_of_the_bonded_atoms_when_clean_eV": 0.62, "largest_move_of_a_slab_atom_Å": 1.28, "wavenumbers_cm-1": "149 169 183 201 318 356 486 639 1037", "poses_and_their_eV_above_it_on_the_structures_mesh": [["Nb to 3 Nb and 3 Si; C to 2 Nb and 1 Si", 0.0], ["Nb to 3 Nb and 3 Si; C to 1 Nb", 0.29], ["Nb to 3 Nb and 6 Si", 0.32], ["Nb to 2 Nb and 5 Si; C to 1 Nb", 0.46]], "structure_Å": "Nb1 0.00 0.00 0.57; C2 2.07 0.56 0.70; O3 1.37 0.48 1.90; Si(s) 0.26 -0.72 -1.97; Nb(s) 1.20 1.74 -1.20; Nb(s) -2.10 -1.87 -1.21; Nb(s) 2.51 -1.15 -0.71; Si(s) -2.48 0.47 -0.11; Si(s) 0.15 -2.46 0.08; Si(s) 3.59 1.41 0.14"}, "notes_on_the_results": {"doubts": ["It moves an atom of the slab by 1.28 Å, so it doesn't simply lie on the face as that was cut."]}, "run_times": ["a search for a fragment's poses with the learned potential PET-MAD (90 atoms): 977 s on 16 vCPUs (Intel Xeon).", "relaxations with a learned potential, and not DFT (90 atoms): 24 s on one shared H100.", "rev-vdW-DF2 relaxation of a slab, 6 runs (87 to 90 atoms): 33 to 256 s each on 16 vCPUs (AMD EPYC, Intel Xeon).", "rev-vdW-DF2 single point on a slab, with a search for lower electronic states, 3 runs (87 to 90 atoms): 16 to 303 s each on 16 vCPUs (AMD EPYC, Intel Xeon).", "r²SCAN+rVV10 single point on a slab, with a search for lower electronic states, 2 runs (87 to 90 atoms): 89 to 210 s each on 16 vCPUs (AMD EPYC, Intel Xeon).", "optB88-vdW single point on a slab, with a search for lower electronic states, 2 runs (87 to 90 atoms): 48 s each on 16 vCPUs (AMD EPYC).", "RPBE single point on a slab, with a search for lower electronic states, 2 runs (87 to 90 atoms): 24 to 35 s each on 16 vCPUs (AMD EPYC).", "rev-vdW-DF2 force constants of an adsorbate by finite differences in the DFT code (90 atoms): 863 s on 16 vCPUs (Intel Xeon)."]}